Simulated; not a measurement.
{"formula": "La2Co3Ru", "space_group": "Cm", "property": "magnetic ground state among collinear orders", "method": {"name": "r²SCAN", "program": "dft", "known_error": "On metals of V to Ni other than oxides and halides in our tests, it told rightly whether a magnet has a net moment or is an antiferromagnet in 82 of 96, made strong magnets' net moments 14% too large on average, and gave moments to 13 of 22 that have no magnetic order. Its competing phases and elements may have used any of our builds. Put on one zero, their energies agreed within 0.13 meV per atom in nine of ten, but about one magnetic run in fifty ended in another state."}, "notes": ["The moments are spins alone, and a site's is that within a sphere whose radius is about 0.4 of its atom's shortest bond.", "A label such as La2 counts that element's sites, in the structure's order.", "The crystal's structure is within 0.1 Å of space group C2/m.", "r²SCAN puts the magnetic metals Cr, Fe and Co too low in energy beside many of their compounds, so one that has been made can seem unstable, most of all where that element is among its competing phases.", "Plain r²SCAN's moments in the antiferromagnetic metals that we tested were about right where the measured ones are large, but 1 to 2 μB too high where those are about 2 μB or less. Plain r²SCAN also gives moments, small or large, to many metals that have no magnetic order."], "caution": "Some of these results are doubtful; see the notes after them.", "values": {"magnetic_order": "antiferromagnetic", "kind_of_order_is_decided_in_this_method": true, "net_moment_μB_per_formula_unit": 0.0, "site_moments_μB": {"La2": [0.04, -0.04], "La1": [0.13, -0.13], "Co1": [1.56, -1.56], "Co2": [1.7, -1.7], "Ru": [0.61, -0.61]}, "list_of_orders": [{"order": "parallel spins (0.8 μB on Ru)", "energy_meV_per_magnetic_atom": 0}, {"order": "the ground state's order (spins opposed in 1/6 of the Co–Ru pairs at 2.58 Å, 1/3 of the Co–Co pairs at 2.71 Å and 1/3 at 4.40 Å)", "energy_meV_per_magnetic_atom": 31}, {"order": "spins opposed in 1/3 of the Co–Ru pairs at 2.58 Å, 2/3 of the Co–Co pairs at 2.71 Å and 2/3 at 4.40 Å (0.2 μB on Ru)", "energy_meV_per_magnetic_atom": 38}]}, "structure": {"cell": {"a": 9.09, "b": 5.011, "c": 5.389, "beta": 120.39}, "sites": [["La", "2a", 0, 0, 0], ["La", "2a", 0.2459, 0, 0.7177], ["Co", "2a", 0.6167, 0, 0.8445], ["Co", "4b", 0.3728, 0.2513, 0.3566], ["Ru", "2a", 0.623, 0, 0.3516]], "relaxed_in": "r²SCAN", "starting_structure": "a guess, made by putting other elements into a known structure and scaling its cell"}, "ground_state": {"method": "r²SCAN", "program": "dft", "energy_above_hull_meV_per_atom": 151}, "notes_on_the_results": {"notes": ["By their coarse meshes of k-points, the list's energies can be several meV off.", "The crystal's relaxation began in space group R-3m with 6 atoms in the primitive cell, and didn't keep that symmetry.", "Spins are parallel out to 2.52 Å, and opposed in all of the Co1–Co2 pairs at 2.74 Å and in none at 2.84 Å. The spins form (001) layers 2.4 Å apart, two up and two down.", "This is the lowest state found from 11 collinear starts. The list's distances and energies, per Co, are from rougher runs with fewer k-points, on the structure relaxed from parallel spins. With the two compared states relaxed and with the full k-points, this state lies 18.9 meV per Co below parallel spins. The list leaves out further states, from +85 up.", "This order ends lower than in the list, after a relaxation that strains the crystal by up to 7.9% and shifts atoms by up to 0.07 Å.", "A start with parallel spins that is relaxed from this order's structure ends 4.9 meV per Co above it. So the larger difference holds a change of structure, and isn't only a coupling of the spins."]}}